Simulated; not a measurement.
{"step": "Al(CH3)2Cl* → Al(CH3)2* + Cl*", "covered_by": "CH2CHCH2*, 3 in the cell, or 3.2 a nm²", "face": "NiAl(110)", "about": "Part of a network of reactions for the thermal atomic layer deposition of NiAl on itself. The slab was cut from the crystal at rev-vdW-DF2's lattice (a = 2.881 Å), and is 6.2 Å thick, with its lowest 50% of atoms held and Al and Ni outermost. In rev-vdW-DF2 it had the lowest surface energy of 8 endings of 5 low-index faces that aren't polar, each in its smallest cell, at chemical potentials midway between those of the film's equilibria with its two neighbouring solids. In rev-vdW-DF2's tests of this slab with Cl, CO and an adatom, a finer k-mesh than the energies' moved an energy of adsorption by up to 0.02 eV (1.2%), a wider cell (where the site was the same) by 0.01 eV (1.1%), and more held layers by 0.04 eV (2.9%), where the percentages are of those energies' mean size.", "method": "Plane-wave PAW DFT in our DFT code. rev-vdW-DF2 made the structures and vibrations, from starts that learned potentials proposed, and r²SCAN+rVV10, optB88-vdW and RPBE are single points on those structures. optB88-vdW is close kin to rev-vdW-DF2, so their agreement shows little. RPBE has no dispersion, so it binds large fragments too weakly, to the slab and to each other. A star marks what is adsorbed. Energies are electronic, with no zero-point energy unless they say so. PET-MAD ran with D3 dispersion. The slab is Al32Ni32, with its lowest 32 atoms held, in a cell of 0.94 nm² by 25 Å, with a dipole correction. Its k-mesh is 2×2 shifted for structures and 3×3 for energies, which are extrapolated from a Gaussian smearing of 0.2 eV. Each energy had a search for lower electronic states. rev-vdW-DF2's also tested for a magnet, and the other methods have spin only where it found one. In a bond or a structure the slab's atoms are marked (s) and the layer's (l), and z is from the slab's highest atom under the layer alone. Atoms count as bonded within 1.22 times the sum of their covalent radii plus 0.1 Å, and hollows of different stacking aren't told apart. Wavenumbers are with the slab held still, so by the reduced mass the stretch of a bond to one of its atoms is too low, by up to about half where that atom is much the lighter. The layer is held still too, so the stretch of a heavy atom's bond to one of its light atoms can be several times too low. The layer's copies are spectators, and whatever the equation names is added to them. Every structure has that same count, which stay whole on the slab but are arranged anew, and its energy is taken against the layer alone, as its own search arranged it, which needn't be the lowest way. What is added can squeeze the spectators into the rest of a small cell, which can cost more than on a wide face at this coverage. Only a metal atom that is added, bare or in a complex, may bond to spectators, and not if one of its ligands is their like. Any other bond to one counts as another species, and so as another step. Whether such a layer would form, or last at a process's temperature, isn't tested here. Each reactant and product is at its lowest found, in a cell of its own with the whole layer. But Al(CH3)2Cl* was sought by landing the free molecule, so a lower form may lie behind a barrier. A path may pass through such a form, and the values still count from the given one.", "the_layer_alone_in_rev-vdW-DF2": {"copies_by_their_bonds": {"C to 1 Ni (×3)": 2, "C to 1 Al; C to 1 Ni (×2)": 1}}, "search": "The learned potential PET-MAD began 18 scans and 40 guesses with the bonds half made, tried tops in 64 further arrangements of the spectators, and refined the lowest. DFT tried 3 of its lowest paths, and a lower one may exist. Moves between sites, of the spectators too, are taken to be faster than the step.", "known_errors": ["Against 15 barriers of small molecules on Ru, Rh, Ir and NiAl, derived from measurements (three are those of functionals that match molecular beams, one of them RPBE), the mean absolute error was 0.41 eV (46% of the mean size) in rev-vdW-DF2, 0.50 (55%) in r²SCAN+rVV10, 0.35 (39%) in optB88-vdW and 0.16 (18%) in RPBE. On average rev-vdW-DF2 put the 7 from the gas 0.56 eV (77%) too low, the 5 splittings on the surface 0.29 eV (31%) too low and the 3 recombinations 0.28 eV (22%) too high. In rev-vdW-DF2, 29 differences between them of over 0.2 eV (0.87 on average) were 58% off, and 86% had the right sign. So rev-vdW-DF2 missed our pass mark (0.2 eV and 25%, with differences under 50% off and 85% right in sign). RPBE met it. Trends between faces are barely tested. No measured case had a halogen, a precursor or a large ligand, or was on Mo or a silicide.", "In all 26 whole reactions that were checked against tabulated enthalpies (of metal halides, carbonyls and RuO₄), all four methods put the way from the gaseous precursor to the film too far uphill, by a mean 1.6 to 1.9 eV a molecule (47% to 57% of the mean size). Their spread doesn't show this error, and how it's shared among the steps is unknown.", "That check is of clean faces. Among spectators only two values were checked, water's binding among O on Ru and CO's barrier to burning among O on Rh (with 0.44 of a layer, against the measured 0.5), and the mean absolute error was 0.18 eV (20% of the mean size) in rev-vdW-DF2, 0.33 (37%) in r²SCAN+rVV10, 0.18 (21%) in optB88-vdW and 0.27 (30%) in RPBE. These are too few for a pass.", "A lower arrangement may exist. A fragment that is no step's reactant has seldom had such a start.", "Of 161 random states and tops on covered faces, a search twice as long from another seed found one lower by over 0.1 eV for 29 (18%), by 1.12 eV at most, and only a higher one for 25. It found one for 1 of the 2 that had none.", "In 14 random cases with no spin in the narrower cells, VASP's r²SCAN+rVV10 gave the saddles' heights over their two ends within 0.008 eV of this program's on average (1.0% of their mean size), and 0.04 eV at worst."], "outcome": "The top is a saddle that was converged on DFT's forces, with a negative curvature along its mode. DFT relaxations from its two sides gave the structures before and after it. Those could stop at 0.05 eV/Å, so either may be a shelf and no true minimum.", "top_above_the_reactants_eV": {"covered": {"rev-vdW-DF2": 0.56, "r²SCAN+rVV10": 0.55, "optB88-vdW": 0.53, "RPBE": 0.69, "range": "0.16 eV, 27% of their mean size (0.03 eV without RPBE)"}, "clean": {"rev-vdW-DF2": 0.21, "r²SCAN+rVV10": 0.13, "optB88-vdW": 0.27, "RPBE": 0.31}}, "top_above_the_free_molecule_eV": {"covered": {"rev-vdW-DF2": -0.57, "r²SCAN+rVV10": -0.85, "optB88-vdW": -0.62, "RPBE": 1.2, "range": "2.05 eV, 253% of their mean size (0.28 eV without RPBE)", "signs": "differ, but only by RPBE's"}, "clean": {"rev-vdW-DF2": -0.95, "r²SCAN+rVV10": -1.15, "optB88-vdW": -0.95, "RPBE": 0.05}}, "rise_of_the_top_from_the_clean_face_eV": {"rev-vdW-DF2": 0.38, "r²SCAN+rVV10": 0.31, "optB88-vdW": 0.33, "RPBE": 1.15, "range": "0.84 eV, 155% of their mean size (0.07 eV without RPBE)", "signs": "agree"}, "entrance": "PET-MAD pressed the molecule through the layer onto the slab and lifted it off in several ways, and DFT relaxed only the highest point of the lowest one or two, with the height of its centre held and springs that keep its bonds from stretching far, which can raise it. A point whose layer then moved by over 0.8 Å is passed over, so the easiest way in may be lower. It lay 2.6 Å from the slab, and at -0.67 eV against the free molecule in rev-vdW-DF2. So no clear barrier over the gas was seen, but the potential may hide one further in. The layer moved by up to 0.7 Å in that relaxation, so a point further in may lie higher.", "rates": {"about": "By transition-state theory, at kT/h over the highest in free energy of the top and the two sides, with no tunnelling, diffusion or count of equivalent paths. Where two fragments meet, a constant is per site, and is to be multiplied by both coverages. The adsorbate's atoms vibrate harmonically on a rigid slab, with imaginary modes and those under 50 cm⁻¹ raised to that, which understates the entropy of what is loosely bound. They leave out the layer's own vibrations and the entropy of its arrangements. The products apart have no energy here, so no rise to them is counted.", "°C": [200, 300, 400], "forward": {"rev-vdW-DF2_zero_point_change_to_the_top_eV": -0.02, "rev-vdW-DF2_prefactor_over_the_top_at_300_°C_per_s": "4.0e+12", "log10_rate_constant_per_s": {"rev-vdW-DF2": [6.8, 7.9, 8.6], "r²SCAN+rVV10": [6.9, 7.9, 8.6], "optB88-vdW": [7.1, 8.1, 8.8], "RPBE": [5.4, 6.7, 7.6], "range": [1.7, 1.4, 1.2], "range_without_RPBE": [0.3, 0.2, 0.2]}}, "from_the_gas": {"about": "Of an ideal gas that is trapped at every collision, and then either leaves or takes this step, on 15 sites a nm². It assumes a free way to where the path begins, which may be a ready hole in the layer, so the real chance may be orders of magnitude lower.", "collisions_per_site_and_s_at_10_Pa": [8400.0, 7600.0, 7000.0], "log10_chance_per_collision_if_the_way_in_is_free": {"rev-vdW-DF2": [-0.9, -1.7, -2.3], "r²SCAN+rVV10": [0.0, -0.1, -0.4], "optB88-vdW": [-0.5, -1.3, -1.9], "RPBE": [-19.7, -17.3, -15.6], "range": [19.7, 17.2, 15.2], "range_without_RPBE": [0.9, 1.6, 1.9]}}}, "in_rev-vdW-DF2": {"apart": {"Al(CH3)2Cl*": "Al to 1 Ni; Cl to 1 Ni", "Al(CH3)2*": "Al to 2 Al and 2 Ni"}, "along_the_path": {"before": {"eV_against_the_top_on_the_structures_mesh": -0.3, "parting_Al1–Cl10_Å": 2.35, "bonded": "Al to 1 Ni; Cl to 1 Ni"}, "top": {"eV_against_the_top_on_the_structures_mesh": 0.0, "parting_Al1–Cl10_Å": 3.63, "bonded": "Al to 1 Al and 1 Ni; Cl to 1 Al and 2 Ni"}, "after": {"eV_against_the_top_on_the_structures_mesh": -0.06, "parting_Al1–Cl10_Å": 4.34, "bonded": "Al to 1 Al and 1 Ni; Cl to 1 Al and 1 Ni"}}, "at_the_top": {"bonds_to_the_slab_Å": {"Al1–Ni(s)": [2.35], "Al1–Al(s)": [2.96], "Cl10–Al(s)": [2.33], "Cl10–Ni(s)": [2.53, 2.58]}, "own_bonds_Å": {"Al1–C2": 1.99, "Al1–C6": 2.01}, "bader_charge_e": -0.22, "bader_charges_e": {"Al1": 1.96, "C2": -0.7, "C6": -0.69, "Cl10": -0.72}, "work_function_eV": {"the_layer_alone": 3.77, "with_it": 4.07}, "wavenumbers_cm-1": "65 92 96 111 147 154 167 175 202 230 250 275 543 545 567 606 614 713 1149 1168 1389 1396 1403 1415 2894 2915 2962 2968 3005 3043", "to_the_nearest_spectators_Å": ["Cl10–H(l) 2.42", "Cl10–H(l) 2.43", "Cl10–H(l) 2.65"], "structure_Å": "Al1 0.00 0.00 2.00; C2 -1.08 0.77 3.48; H3 -1.15 -0.03 4.25; H4 -2.10 1.14 3.31; H5 -0.51 1.59 3.95; C6 1.36 -1.05 3.03; H7 0.76 -1.78 3.63; H8 1.86 -0.40 3.77; H9 2.12 -1.62 2.49; Cl10 2.47 2.63 1.63; Al(s) 1.92 -0.51 -0.20; Ni(s) -0.56 -0.43 -0.25; Al(s) 3.55 1.88 -0.28; Ni(s) 2.77 4.22 -0.37; Ni(s) 0.99 1.75 -0.23; H(l) 3.43 0.48 2.20; H(l) 0.60 3.88 2.56; H(l) 2.30 5.21 2.21"}}, "notes": ["In RPBE the reactant lies above the free molecule at this structure, so barriers and rates from that state mean little there."], "doubts": ["Some of these results are doubtful; see the notes after them."], "notes_on_the_results": {"doubts": ["On a rigid slab the saddle has no imaginary mode, so its lowest one is left out of the rates."]}, "run_times": ["a search for a fragment's layers with the learned potential PET-MAD (144 atoms): 3,710 s on 16 vCPUs (Intel Xeon).", "anneals by molecular dynamics, and relaxations with a learned potential, and not DFT (88 atoms): 107 s on one shared H100.", "relaxations with a learned potential, and not DFT (88 atoms): 1 s on one shared H100.", "rev-vdW-DF2 relaxation of a slab in our DFT code, 5 runs (88 atoms): 68 to 156 s each on 16 vCPUs (AMD EPYC).", "rev-vdW-DF2 single point on a slab in our DFT code, with a search for lower electronic states, 3 runs (88 to 98 atoms): 23 to 397 s each on 16 vCPUs (AMD EPYC, Intel Xeon).", "a search for a fragment's poses with the learned potential PET-MAD (74 atoms): 633 s on 16 vCPUs (AMD EPYC).", "a search for a step's saddles with the learned potential PET-MAD, 2 runs (74 to 98 atoms): 718 to 1,470 s each on 16 vCPUs (AMD EPYC).", "a search for a fragment's poses among spectators with the learned potential PET-MAD (98 atoms): 1,260 s on 16 vCPUs (Intel Xeon).", "rev-vdW-DF2 search for a saddle and its ends in our DFT code, with the learned potential PET-MAD choosing the steps (98 atoms): 821 s on 16 vCPUs (AMD EPYC).", "r²SCAN+rVV10 single point on a slab in our DFT code, with a search for lower electronic states, 2 runs (88 to 98 atoms): 131 to 211 s each on 16 vCPUs (AMD EPYC).", "optB88-vdW single point on a slab in our DFT code, with a search for lower electronic states, 2 runs (88 to 98 atoms): 42 to 62 s each on 16 vCPUs (AMD EPYC, Intel Xeon).", "RPBE single point on a slab in our DFT code, with a search for lower electronic states, 2 runs (88 to 98 atoms): 23 to 33 s each on 16 vCPUs (AMD EPYC).", "rev-vdW-DF2 force constants of an adsorbate by finite differences in our DFT code, 2 runs (98 atoms): 489 to 498 s each on 16 vCPUs (AMD EPYC, Intel Xeon)."]}